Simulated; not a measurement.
{"formula": "Li2CN2", "space_group": "I4/mmm", "property": "point defect", "of": {"defect": "V on Li's site"}, "method": {"name": "HSE06 supercell at one k-point, with the atoms held where r²SCAN left them after a search in PBEsol, and corrected for its size", "program": "VASP 6.6.1, with our DFT code for the band gap and the permittivities, and pydefect 0.10.1 for the correction", "known_error": "Twelve levels of V to Ni in five semiconductors, none an oxide or halide, lay 0.2 eV too near the valence band on average and up to 0.75."}, "notes": ["Charges from +4 to −4 were calculated, in a supercell of 80 atoms whose images lie 10.3 Å apart. There, at one mean-value k-point, away from Γ, VASP relaxed 53 defect structures with PBEsol, and then, with r²SCAN, the best at each charge that the defect held. A relaxation stops, often at its first step in the second functional, once it is predicted to gain under 4 meV more in the first or 8 meV in the second, and that gain is counted. One that runs out of steps may have up to 50 meV left. The size correction (after Kumagai and Oba) uses a static permittivity of 4.0 to 7.0 by axis.", "Where V has a partly filled d or f shell, its levels are less sure, since its structures and spins come from semilocal functionals, and a hybrid too can misplace such a shell.", "Only the nearest neighbours are listed, so longer bonds may be left out.", "The remaining notes are on the crystal's structure and ground state.", "The gap in r²SCAN is typically 20 to 30% too narrow, by our tests."], "caution": "Some of these results are doubtful; see the notes after them.", "values": {"host_band_gap_eV": 4.89, "stable_charges": [2, 1, 0, -1], "transition_levels": [{"charges": "+2/+1", "above_valence_band_eV": 1.33, "below_conduction_band_eV": 3.57}, {"charges": "+1/0", "above_valence_band_eV": 3.45, "below_conduction_band_eV": 1.44}, {"charges": "0/-1", "above_valence_band_eV": 4.09, "below_conduction_band_eV": 0.81}]}, "structure": {"cell": {"a": 3.656, "c": 8.705}, "sites": [["Li", "4d", 0, 0.5, 0.25], ["C", "2a", 0, 0, 0], ["N", "4e", 0, 0, 0.141]], "relaxed_in": "r²SCAN", "starting_structure": "a measured one from the Crystallography Open Database"}, "ground_state": {"method": "r²SCAN", "program": "our DFT code", "energy_above_hull_meV_per_atom": 0, "magnetic_order": "none"}, "notes_on_the_results": {"notes": ["VASP then ran HSE06 on six of the defect's structures and on the perfect cell, with the atoms held. Those are the states that were stable in r²SCAN or might become so, with any other spin that lay lowest in PBEsol but that neither of the two could hold, and the hybrid hasn't tested any other charge. The valence-band top is the perfect cell's highest level, moved by r²SCAN's step from its k-point to the true top, and the gap of 4.9 eV is HSE06's by our DFT code.", "As the Fermi level rises through the gap, the defect's charge goes from +2 to +1, then 0, then −1. (+2/+1) lies 1.33 eV above the valence-band top and 3.57 eV below the conduction-band bottom. (+1/0) lies 3.45 eV above the valence-band top and 1.44 eV below the conduction-band bottom. (0/−1) lies 4.09 eV above the valence-band top and 0.81 eV below the conduction-band bottom.", "Counting from the valence-band top, the study from r²SCAN's energies, in the same gap, has (+2/+1) at 1.41 eV; (+1/0) at 3.26 eV; (0/−1) at 3.98 eV; (−1/−2) at 4.84 eV.", "At a charge of +2, with two unpaired electrons and 95% of the atoms' spin on one V, it has 4 N at 1.97 Å, where Li had 4 N at 2.06 Å. At a charge of +1, with three unpaired electrons and 95% of the atoms' spin on one V, it has 4 N at 2.09 Å, where Li had 4 N at 2.06 Å. At a charge of 0, with four unpaired electrons and 90% of the atoms' spin on one V, it has 4 N at 2.10 to 2.23 Å and 1 C at 2.40 Å, where Li had 4 N at 2.06 Å, and lies 0.5 Å off the site. At a charge of −1, with three unpaired electrons and 92% of the atoms' spin on one V, it has 4 N at 1.96 to 2.29 Å and 1 C at 2.10 Å, where Li had 4 N at 2.06 Å, and lies 0.6 Å off the site.", "In HSE06 some of the charge is in a band at a charge of +4, so that state is left out.", "At a charge of −2, HSE06 leaves a force of 0.7 eV/Å, net of any in the perfect cell, on an atom of a localised state that misses being stable by 0.15 eV, so that state might gain up to some tenths of an eV by relaxing.", "In r²SCAN another spin lay about as low at a charge of 0. The hybrid may not have been run with that spin, so such a charge may be more stable than it seems here.", "HSE06 often makes so wide a gap too narrow, by a few tenths of an eV or, in the widest, by over 2 eV, so levels may lie further from one edge or both than is given, and one just inside the true gap may be missed.", "The remaining notes are on the crystal's structure and ground state.", "Learned potentials relaxed some other structures of this formula and put them higher, and DFT didn't calculate them, so one may still be lower."]}, "run_times": {"this_property": ["Our DFT code, r²SCAN single point (5 atoms, 147 k-points): 4 s on 4 vCPUs (AMD EPYC).", "Our DFT code, HSE06 single point with band energies (5 atoms, 75 k-points, bands at 1 k-point): 4 s on 16 vCPUs (AMD EPYC).", "Our DFT code, r²SCAN single point with band energies (5 atoms, 432 k-points, bands at 4 k-points): 5 s on 4 vCPUs (AMD EPYC).", "Our DFT code, r²SCAN DFPT Γ-point phonons, permittivity and Born charges with their ground state (5 atoms, 147 k-points, further k-points of its own for the field's response): 12 s on 4 vCPUs (AMD EPYC).", "pydefect, finite-size charge corrections, 64 runs: 2 to 5 s each on 4 vCPUs, summing to 2.5 min.", "Its runs, timed or not, include those on the perfect crystal, and the semilocal search for the defect's structures."]}}